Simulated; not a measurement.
{"formula": "LaMg8Cu4", "space_group": "I4/mmm", "property": "plasma frequency and Fermi velocity", "method": {"name": "r²SCAN", "program": "The DFT code and BoltzTraP2 26.3.1", "known_error": "In our tests on 28 metals, its plasma frequencies missed the measured ones by 13% in the median and were mostly too high, most of all in the magnets Fe and FeSn, at 1.7 and 2.6 times the measured."}, "notes": ["BoltzTraP2 interpolated the bands from 1503 irreducible k-points. The sums over the Fermi surface are at 300 K, without spin–orbit coupling. The plasma frequency is Drude's, unscreened. All electrons are taken to have one mean free path λ, which isn't calculated. Correlations that make electrons heavier are left out."], "values": {"plasma_frequency_eV": 4.13, "rms_fermi_velocity_1e5_m_per_s": 4.8, "resistivity_times_mean_free_path_1e-16_ohm_m2": 15.2, "lowest_plasma_frequency_eV": 4.01, "highest_plasma_frequency_eV": 4.34, "resistivity_times_mean_free_path_along_best_axis_1e-16_ohm_m2": 15.2, "resistivity_times_mean_free_path_along_worst_axis_1e-16_ohm_m2": 15.4}, "structure": {"cell": {"a": 9.622, "c": 5.329}, "sites": [["La", "2a", 0, 0, 0], ["Mg", "8i", 0.345, 0, 0], ["Mg", "8j", 0.2808, 0.5, 0], ["Cu", "8f", 0.25, 0.25, 0.25]], "relaxed_in": "r²SCAN", "starting_structure": "a calculated one from the Alexandria database"}, "ground_state": {"method": "r²SCAN", "program": "dft", "energy_above_hull_meV_per_atom": 35, "magnetic_order": "none"}, "notes_on_the_results": {"notes": ["The plasma frequency is 4.01 eV in the ab plane and 4.34 along c, with a root mean square of 4.13. On their own k-mesh, these sums have 0.54 states per eV and atom at the Fermi level.", "The resistivity times λ is 15.2 × 10⁻¹⁶ Ω m² in the ab plane and 15.4 along c, with a harmonic mean of 15.2."]}, "run_times": {"this_property": ["r²SCAN single point with band energies (13 atoms, 160 k-points, bands at 42 k-points): 21 s on 4 vCPUs (AMD EPYC).", "r²SCAN single point with band energies, 9 runs (13 atoms, 160 k-points): from 8 s (bands at 110 k-points) to 31 s (bands at 714 k-points) on 16 vCPUs (AMD EPYC), summing to 3.3 min.", "BoltzTraP2, band interpolation and Boltzmann transport, 5 runs (13 atoms): from 3 s (8 bands, 42 irreducible k-points) to 19 s (8 bands, 1,503 irreducible k-points) on 4 vCPUs (AMD EPYC), summing to 39 s.", "Together these used 56 vCPU-minutes."]}}